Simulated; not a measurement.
{"formula": "Y4Ti3GeO14", "space_group": "R-3m", "property": "point defect", "of": {"defect": "Ti on Ge's site"}, "method": {"name": "r²SCAN supercell at one k-point, searched from several starting structures in PBEsol, corrected for its size, and set against HSE06's band edges", "program": "VASP 6.6.1, with our DFT code for the band edges and the permittivity, and pydefect 0.10.1 for the correction"}, "notes": ["Charges from +4 to −2 were calculated, in a supercell of 88 atoms whose images lie 10.1 Å apart. There, at one mean-value k-point, away from Γ, VASP relaxed 21 defect structures with PBEsol, and then, with r²SCAN, the best at each charge that the defect held. A relaxation stops, often at its first step in the second functional, once it is predicted to gain under 4 meV more in the first or 8 meV in the second, and that gain is counted. One that runs out of steps may have up to 50 meV left. The size correction (after Kumagai and Oba) uses a static permittivity of 42 to 103 by axis.", "Where Ti has a partly filled d or f shell, its levels are less sure, since r²SCAN misplaces such a shell.", "The remaining notes are on the crystal's structure and ground state.", "In a wide-gap oxide of Ti, V, Nb, Ta, Mo or W, the gap in r²SCAN is typically 0 to 15% below the measured edge of absorption, by our tests."], "caution": "Some of these results are doubtful; see the notes after them.", "values": {"host_band_gap_eV": 4.49, "stable_charges": [3, 0], "further_charges_may_be_stable": true, "transition_levels": [{"charges": "+3/0", "above_valence_band_eV": 0.77, "below_conduction_band_eV": 3.72}], "formation_energy_with_fermi_level_at_valence_band_top_eV": {"+3": -2.15, "+2": -1.35, "0": 0.15}, "formation_energy_with_fermi_level_in_mid_gap_eV": 0.15, "growth_for_these_energies": {"favours_the_defect": "most", "chemical_potentials_from_elements_at_0_K_eV": {"Ti": -4.41, "Ge": 0.0}, "in_equilibrium_with": ["the phases into which the crystal would decompose, in its place", "solid Y₂Ge₂O₇ from the Materials Project", "solid Y₂Ti₂O₇ (structure by analogy)"]}, "unpaired_electrons": {"+3": 1, "0": 0}, "capture_of_a_carrier": {"charge_before": 3, "captures": "electron", "zero_phonon_line_eV": 3.69, "relaxation_energy_eV": 1.08, "mean_phonon_energy_meV": 86, "huang_rhys_factor": 12.5, "classical_barrier_to_nonradiative_capture_eV": 1.57, "emission_peak_if_radiative_eV": 2.61, "emission_width_at_300_K_eV": 0.75}}, "structure": {"cell": {"a": 7.116, "c": 17.373}, "sites": [["Y", "3a", 0, 0, 0], ["Y", "9d", 0.5, 0, 0.5], ["Ti", "9e", 0.5, 0, 0], ["Ge", "3b", 0, 0, 0.5], ["O", "6c", 0, 0, 0.1255], ["O", "18h", 0.132, 0.868, 0.4435], ["O", "18h", 0.1362, 0.8638, 0.6949]], "relaxed_in": "r²SCAN", "starting_structure": "a guess, made by putting other elements into another crystal's structure, and relaxing or resizing it with learned potentials"}, "ground_state": {"method": "r²SCAN", "program": "our DFT code", "energy_above_hull_meV_per_atom": 6, "magnetic_order": "none"}, "notes_on_the_results": {"notes": ["Aligned by the mean electrostatic potential, HSE06's valence-band top lies 0.73 eV below r²SCAN's, and its conduction-band bottom 0.54 eV above r²SCAN's, whose gap is 3.22 eV with the supercell's settings. Unless it is said below, a deep level stays put while those edges move, so its depth changes by that edge's shift.", "The level (+3/0) takes more than one electron at once (negative U), and there the charge +2 lies 0.03 eV higher and +1 lies 0.37 eV higher with its hole self-trapped (and its self-interaction taken out).", "At a charge of 0, it has 6 O at 1.96 Å, where Ge had 6 O at 1.90 Å. At a charge of −2, it has 6 O at 1.93 to 2.05 Å, where Ge had 6 O at 1.90 Å. At a charge of +3, with one unpaired electron and 72% of the atoms' spin on two O, it has 6 O at 1.79 to 2.14 Å, where Ge had 6 O at 1.90 Å, and lies 0.4 Å off the site, and one O atom has moved 0.7 Å off its site, and two O have formed a bond of 1.38 Å.", "These energies put the crystal 6 meV per atom above its competing phases of other formulas, which is within the functional's error, so it is taken as level with them, which narrows the chemical potentials' range or fixes them.", "At a charge of +3 the defect can capture an electron from the conduction-band bottom, which frees 3.69 eV. The atoms then move, by 2.2 amu^½ Å in mass-weighted distance, and give 1.08 eV to phonons, so the emission peaks at 2.61 eV. Of that relaxation, 0.33 eV is the correction for the cell's size, mostly for the ions' polarisation beyond it. The motion and its forces are only those within the cell. By the forces that set off that motion, the phonons' mean energy is 86 meV, and so the Huang–Rhys factor is 13. That makes the band 0.72 eV wide at half its height in the cold, and 0.75 eV at 300 K. The two states' parabolas cross 1.6 eV up, which is the classical barrier to capture without light. Any error in HSE06's gap passes into these energies. This capture is at the level (+3/+2), 0.80 eV above the valence-band top and 3.69 eV below the conduction-band bottom. That isn't among the levels above, since the state at a charge of +2 misses being stable by 0.03 eV where it comes nearest. In that state, it has 6 O at 1.82 to 2.07 Å, where Ge had 6 O at 1.90 Å, and lies 0.3 Å off the site, and two O have formed a bond of 1.52 Å. Stiff modes rule the phonons' mean energy, so the Huang–Rhys factor is a lower bound. This isn't the light of a transition within Ti's own d or f shells, which wasn't calculated. The electron is taken from its band's edge, though by this method it first traps itself in this crystal, by 0.56 eV, which would lower the zero-phonon line by as much. In our tests in GaN, this method's emission peaks were 0.15 to 0.9 eV too low.", "These further numbers aren't settled. With a calculated band mass of 1.1 free-electron masses, a hydrogen-like model would bind the hole at a charge of −1 by roughly 0.011 eV.", "At a charge of −2, but for the move of the conduction-band bottom to HSE06's, electrons are bound hardly more deeply than in the perfect crystal, if at all, and may lie on the host. So that charge isn't counted. Whether a charge more negative than 0 is stable isn't known, since that turns on an energy that this method can't give.", "These numbers aren't settled, and are only for information. With the Fermi level at the valence-band top, the formation energy came out at 8.03 eV at a charge of −2. Counted from the valence-band top, the runs put the level (0/−2) at 3.94 eV.", "With the Fermi level at the valence-band top, the formation energy is −0.24 eV at a charge of +1. By these runs that charge is never stable.", "O₂ is taken as no richer than at 1000 K and 1 bar, and all else is at 0 K. With the Fermi level less than 0.72 eV above the valence-band top its energy is below zero, so it would form until it had pushed the Fermi level back.", "By this method, but for the move of the valence-band top to HSE06's, the last hole at a charge of +3 is bound hardly more deeply, if at all, than one that traps itself in the perfect crystal, which gains 0.52 eV with its self-interaction avoided. So it may belong or pass to the host, and that charge may not be stable. Each charge's spin was chosen at a k-point that splits degenerate levels, and in PBEsol unless another came close there, so a higher one may be the true one. An electron that might trap itself beside it wasn't sought. Only the nearest neighbours are listed, so longer bonds may be left out. In such a compound of Ti, HSE06's gap may be too wide as well as too narrow, and the levels' depths err with it. The edges' error also passes into the formation energies of charged states, and of those with a shallow or localised carrier."], "on_the_method": {"known_error": "This sort of defect wasn't checked systematically, but donors' levels deeper than 0.1 eV were 0.4 eV from measured ones on average, and anion vacancies' 0.6 eV; formation energies were 0.5 eV off for Schottky and Frenkel pairs, nearly all in halides, and a like calculation of neutral oxygen vacancies was 0.8 eV off."}}, "run_times": {"this_property": ["Our DFT code, r²SCAN single point (22 atoms, 50 k-points): 5 s on 4 vCPUs (AMD EPYC).", "Our DFT code, HSE06 single point with band energies (22 atoms, 3×3×3 k-mesh, bands at 2 k-points): 47 s on 16 vCPUs (AMD EPYC).", "Our DFT code, r²SCAN single point with band energies (22 atoms, 4×4×4 k-mesh, bands at 4 k-points): 7 s on 4 vCPUs (AMD EPYC).", "Our DFT code, r²SCAN DFPT Γ-point phonons, permittivity and Born charges with their ground state (22 atoms, 50 k-points, further k-points of its own for the field's response): 40 s on 16 vCPUs (AMD EPYC).", "pydefect, finite-size charge corrections, 28 runs: 2 to 6 s each on 4 vCPUs, summing to 77 s.", "Its runs, timed or not, include those on the perfect crystal, and any on an element, but not those behind its hull of competing phases."]}}